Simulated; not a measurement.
{"material": "Bi(0001) on B-ended Mo₂B(001) (CuAl₂ structure)", "family": "metal films on borides", "design": {"metal": "Bi(0001)", "substrate": "Mo2B(001):B"}, "interface": "Bi(0001) on B-ended Mo₂B(001) (CuAl₂ structure)", "metal_structure": "α-arsenic", "model": "A clean film on a clean face, at 0 K. It is strained to a common cell with at least six of its atoms to a layer, and never to a smaller one or a multiple of that, even where the two lattices match, so it usually meets the face at many different sites. The work of adhesion is the work to part them, or twice the metal's surface energy if that is less. The contact angle follows from it by the Young–Dupré equation.", "method": "r²SCAN+rVV10 with PAW at 450 eV, in the DFT code. The learned potential PET-MAD searched for the face's reconstruction and the film's placing, and DFT relaxed the lowest that it found, with the ceramic's lower half held and the film's outer layers rigid. There is no dipole correction. Each material's crystal and surface energy, and an insulator's band edges, were calculated once beforehand, and aren't among this design's timed runs.", "check_against_measurements": {"summary": "The work of adhesion was compared with published wetting, mostly read at second hand (Samsonov 1973, Passerone 2006 and 2007, and others). Nearly all is of liquid drops, whose works were divided by 0.78, the median ratio of the liquids' measured tensions to the calculated surface energies. On 18 pairs, changes were 1.21 J/m² off, against 1.36 for predicting none. All 18 were calculated to wet fully, though 13 were measured at over 90°, perhaps on oxidised faces. Each value is then twice the metal's surface energy, whatever the substrate. With one disputed pair, Cu on TiB₂, the method is no better than predicting no change. The height is unchecked. Those pairs are all on TiB₂, ZrB₂ and HfB₂, so the other borides are unchecked, as are films of Sb, Bi and compounds.", "properties": {"work of adhesion": {"bar": "missed, with an error in a change of 1.21 J/m² where at most 0.45 was allowed, and 55% of signs right where 80% were needed", "least_change_taken_as_resolved": "1.3 J/m²"}}}, "warnings": ["This face's ending names its highest atoms, or an ionic crystal's highest cation, which needn't make up its whole outer plane.", "To fit the cell, the film is strained by over 7% in one direction, far more than a thick film would hold. The work to part is that strained film's, while the metal's surface energy, which sets the contact angle and caps the work of adhesion, is the unstrained one.", "There is no spin–orbit coupling, which weakens the bonds of metallic bismuth, and lowers the conduction edge of a compound of lead or bismuth."], "work_of_adhesion_J_per_m2": 0.62, "work_to_part_J_per_m2": 1.12, "work_to_part_before_sides_relax_J_per_m2": 1.21, "work_to_part_by_PET_MAD_J_per_m2": 0.72, "given_back_as_sides_relax_J_per_m2": {"film": 0.07, "ceramic": 0.02}, "contact_angle_degrees": 0, "metal_surface_energy_J_per_m2": 0.31, "ceramic_surface_energy_mean_of_both_faces_J_per_m2": 3.36, "first_layer_above_highest_ceramic_atom_angstrom": 1.99, "first_layer_to_nearest_ceramic_atom": {"Bi–Mo": {"least_angstrom": 2.88, "mean_angstrom": 2.95, "film_atoms": 7, "film_atoms_near_the_least": 7, "near_means_within_angstrom": 0.35}, "Bi–B": {"least_angstrom": 2.79, "mean_angstrom": 3.03, "film_atoms": 7, "film_atoms_near_the_least": 5, "near_means_within_angstrom": 0.35}}, "in_the_top_angstrom_of_a_cell_of_the_bare_face": "2 B and 4 Mo", "area_angstrom2": 122.3, "film_principal_strains": [0.0678, -0.0753], "angle_as_laid_between_film_shortest_in_plane_bond_and_face_shortest_repeat_degrees": 9.5, "k_mesh": [3, 3, 1], "crystals": ["Mo₂B is indexed in I4/mcm, with a = 5.530 Å, c = 4.740 Å, as DFT relaxed it. It started from the Crystallography Open Database's entry 1511240, which PET-MAD relaxed first.", "Bi is indexed in R-3m, with a = 4.521 Å, c = 12.034 Å, as DFT relaxed it. It started from the Crystallography Open Database's entry 9009658, which PET-MAD relaxed first."], "structure_relaxed_by_PET_MAD": {"cell_angstrom": [[-11.06, 0.0, 0.0], [-5.53, -11.06, 0.0], [0.0, 0.0, 30.687]], "elements": ["Mo", "Mo", "Mo", "Mo", "Mo", "Mo", "Mo", "Mo", "Mo", "Mo", "Mo", "Mo", "Mo", "Mo", "Mo", "Mo", "B", "B", "B", "B", "B", "B", "B", "B", "Mo", "Mo", "Mo", "Mo", "Mo", "Mo", "Mo", "Mo", "Mo", "Mo", "Mo", "Mo", "Mo", "Mo", "Mo", "Mo", "B", "B", "B", "B", "B", "B", "B", "B", "Mo", "Mo", "Mo", "Mo", "Mo", "Mo", "Mo", "Mo", "Mo", "Mo", "Mo", "Mo", "Mo", "Mo", "Mo", "Mo", "B", "B", "B", "B", "B", "B", "B", "B", "Mo", "Mo", "Mo", "Mo", "Mo", "Mo", "Mo", "Mo", "Mo", "Mo", "Mo", "Mo", "Mo", "Mo", "Mo", "Mo", "B", "B", "B", "B", "B", "B", "B", "B", "Bi", "Bi", "Bi", "Bi", "Bi", "Bi", "Bi", "Bi", "Bi", "Bi", "Bi", "Bi", "Bi", "Bi", "Bi", "Bi", "Bi", "Bi", "Bi", "Bi", "Bi", "Bi", "Bi", "Bi", "Bi", "Bi", "Bi", "Bi", "Bi", "Bi", "Bi", "Bi", "Bi", "Bi", "Bi", "Bi", "Bi", "Bi", "Bi", "Bi", "Bi", "Bi"], "positions_angstrom": [[-7.424, -4.533, 5.507], [-12.954, -4.533, 5.507], [-7.424, -10.063, 5.507], [-12.954, -10.063, 5.507], [-10.068, -3.632, 5.504], [-4.538, -3.632, 5.504], [-10.068, -9.162, 5.504], [-15.598, -9.162, 5.504], [-9.166, -0.99, 5.502], [-3.636, -0.99, 5.502], [-9.166, -6.52, 5.502], [-3.636, -6.52, 5.502], [-6.521, -1.897, 5.5], [-0.991, -1.897, 5.5], [-6.521, -7.427, 5.5], [-12.051, -7.427, 5.5], [-8.295, -2.762, 6.698], [-2.765, -2.762, 6.698], [-8.295, -8.292, 6.698], [-13.825, -8.292, 6.698], [-11.06, -5.531, 6.406], [-5.53, -5.531, 6.406], [-5.53, -0.001, 6.406], [-11.06, -0.001, 6.406], [-10.124, -1.797, 7.783], [-4.594, -1.797, 7.783], [-10.124, -7.328, 7.783], [-4.594, -7.328, 7.783], [-7.328, -0.936, 7.783], [-1.798, -0.936, 7.783], [-7.328, -6.466, 7.783], [-12.858, -6.466, 7.783], [-6.465, -3.731, 7.784], [-11.995, -3.731, 7.784], [-6.465, -9.261, 7.784], [-11.995, -9.261, 7.784], [-9.262, -4.595, 7.784], [-3.731, -4.595, 7.784], [-9.262, -10.125, 7.784], [-14.792, -10.125, 7.784], [-8.295, -2.765, 8.983], [-2.765, -2.765, 8.983], [-8.295, -8.295, 8.983], [-13.825, -8.295, 8.983], [-11.06, -5.53, 8.982], [-5.53, -5.53, 8.982], [-5.53, 0.0, 8.982], [0.0, 0.0, 8.982], [-7.359, -4.589, 10.193], [-12.894, -4.59, 10.19], [-7.363, -10.123, 10.194], [-12.889, -10.12, 10.189], [-10.121, -3.701, 10.196], [-4.588, -3.7, 10.185], [-10.124, -9.222, 10.185], [-15.645, -9.238, 10.196], [-9.227, -0.938, 10.19], [-3.708, -0.946, 10.211], [-9.232, -6.472, 10.199], [-3.703, -6.468, 10.193], [-6.469, -1.826, 10.184], [-0.941, -1.828, 10.196], [-6.467, -7.368, 10.178], [-12.006, -7.349, 10.201], [-11.064, -5.532, 11.379], [-5.528, -5.535, 11.365], [-11.064, -11.055, 11.379], [-16.586, -11.066, 11.375], [-8.299, -2.755, 11.375], [-2.763, -2.772, 11.388], [-8.298, -8.294, 11.382], [-13.823, -8.293, 11.378], [-10.124, -1.826, 12.551], [-4.593, -1.829, 12.542], [-10.128, -7.361, 12.552], [-4.593, -7.358, 12.528], [-7.348, -0.944, 12.564], [-1.824, -0.937, 12.557], [-7.356, -6.471, 12.553], [-12.892, -6.458, 12.558], [-6.466, -3.7, 12.513], [-11.996, -3.708, 12.548], [-6.465, -9.234, 12.53], [-12.001, -9.227, 12.542], [-9.234, -4.594, 12.542], [-3.712, -4.589, 12.569], [-9.235, -10.118, 12.557], [-14.755, -10.132, 12.547], [-8.292, -2.787, 13.24], [-2.763, -2.752, 13.255], [-8.291, -8.296, 13.245], [-13.835, -8.295, 13.251], [-11.057, -5.523, 13.254], [-5.542, -5.536, 13.239], [-11.064, -11.048, 13.248], [-16.585, -11.062, 13.26], [-11.86, -7.6, 15.256], [-16.006, -8.984, 15.207], [-16.627, -13.746, 15.294], [-19.766, -10.769, 15.329], [-20.566, -15.495, 15.437], [-23.851, -12.25, 15.429], [-19.121, -5.972, 15.338], [-17.987, -15.993, 16.978], [-16.628, -6.413, 17.113], [-17.284, -11.243, 17.032], [-20.424, -8.167, 17.064], [-21.292, -12.872, 16.933], [-13.55, -9.643, 16.941], [-25.267, -14.454, 17.053], [-9.78, -5.847, 19.563], [-13.73, -7.427, 19.563], [-14.52, -12.167, 19.563], [-17.68, -9.007, 19.563], [-18.47, -13.747, 19.563], [-21.63, -10.587, 19.563], [-22.42, -15.328, 19.563], [-11.36, -7.954, 21.176], [-15.31, -9.534, 21.176], [-16.1, -14.274, 21.176], [-19.26, -11.114, 21.176], [-20.05, -15.854, 21.176], [-23.21, -12.694, 21.176], [-18.47, -6.374, 21.176], [-17.68, -16.381, 23.574], [-16.1, -6.901, 23.574], [-16.89, -11.641, 23.574], [-20.05, -8.481, 23.574], [-20.84, -13.221, 23.574], [-12.94, -10.061, 23.574], [-24.79, -14.801, 23.574], [-9.78, -5.847, 25.187], [-13.73, -7.427, 25.187], [-14.52, -12.167, 25.187], [-17.68, -9.007, 25.187], [-18.47, -13.747, 25.187], [-21.63, -10.587, 25.187], [-22.42, -15.328, 25.187]]}, "structure_relaxed_by_DFT": {"cell_angstrom": [[-11.06, 0.0, 0.0], [-5.53, -11.06, 0.0], [0.0, 0.0, 30.687]], "elements": ["Mo", "Mo", "Mo", "Mo", "Mo", "Mo", "Mo", "Mo", "Mo", "Mo", "Mo", "Mo", "Mo", "Mo", "Mo", "Mo", "B", "B", "B", "B", "B", "B", "B", "B", "Mo", "Mo", "Mo", "Mo", "Mo", "Mo", "Mo", "Mo", "Mo", "Mo", "Mo", "Mo", "Mo", "Mo", "Mo", "Mo", "B", "B", "B", "B", "B", "B", "B", "B", "Mo", "Mo", "Mo", "Mo", "Mo", "Mo", "Mo", "Mo", "Mo", "Mo", "Mo", "Mo", "Mo", "Mo", "Mo", "Mo", "B", "B", "B", "B", "B", "B", "B", "B", "Mo", "Mo", "Mo", "Mo", "Mo", "Mo", "Mo", "Mo", "Mo", "Mo", "Mo", "Mo", "Mo", "Mo", "Mo", "Mo", "B", "B", "B", "B", "B", "B", "B", "B", "Bi", "Bi", "Bi", "Bi", "Bi", "Bi", "Bi", "Bi", "Bi", "Bi", "Bi", "Bi", "Bi", "Bi", "Bi", "Bi", "Bi", "Bi", "Bi", "Bi", "Bi", "Bi", "Bi", "Bi", "Bi", "Bi", "Bi", "Bi", "Bi", "Bi", "Bi", "Bi", "Bi", "Bi", "Bi", "Bi", "Bi", "Bi", "Bi", "Bi", "Bi", "Bi"], "positions_angstrom": [[-7.424, -4.533, 5.507], [-12.954, -4.533, 5.507], [-7.424, -10.063, 5.507], [-12.954, -10.063, 5.507], [-10.068, -3.632, 5.504], [-4.538, -3.632, 5.504], [-10.068, -9.162, 5.504], [-15.598, -9.162, 5.504], [-9.166, -0.99, 5.502], [-3.636, -0.99, 5.502], [-9.166, -6.52, 5.502], [-3.636, -6.52, 5.502], [-6.521, -1.897, 5.5], [-0.991, -1.897, 5.5], [-6.521, -7.427, 5.5], [-12.051, -7.427, 5.5], [-8.295, -2.762, 6.698], [-2.765, -2.762, 6.698], [-8.295, -8.292, 6.698], [-13.825, -8.292, 6.698], [-11.06, -5.531, 6.406], [-5.53, -5.531, 6.406], [-5.53, -0.001, 6.406], [-11.06, -0.001, 6.406], [-10.124, -1.797, 7.783], [-4.594, -1.797, 7.783], [-10.124, -7.328, 7.783], [-4.594, -7.328, 7.783], [-7.328, -0.936, 7.783], [-1.798, -0.936, 7.783], [-7.328, -6.466, 7.783], [-12.858, -6.466, 7.783], [-6.465, -3.731, 7.784], [-11.995, -3.731, 7.784], [-6.465, -9.261, 7.784], [-11.995, -9.261, 7.784], [-9.262, -4.595, 7.784], [-3.731, -4.595, 7.784], [-9.262, -10.125, 7.784], [-14.792, -10.125, 7.784], [-8.295, -2.765, 8.983], [-2.765, -2.765, 8.983], [-8.295, -8.295, 8.983], [-13.825, -8.295, 8.983], [-11.06, -5.53, 8.982], [-5.53, -5.53, 8.982], [-5.53, 0.0, 8.982], [0.0, 0.0, 8.982], [-7.345, -4.583, 10.174], [-12.884, -4.579, 10.165], [-7.354, -10.106, 10.178], [-12.882, -10.118, 10.157], [-10.112, -3.719, 10.175], [-4.584, -3.708, 10.166], [-10.111, -9.237, 10.161], [-15.647, -9.243, 10.177], [-9.24, -0.951, 10.168], [-3.71, -0.95, 10.172], [-9.24, -6.482, 10.171], [-3.71, -6.475, 10.17], [-6.479, -1.824, 10.167], [-0.946, -1.82, 10.171], [-6.483, -7.357, 10.162], [-12.007, -7.348, 10.177], [-11.067, -5.526, 11.34], [-5.531, -5.544, 11.339], [-11.067, -11.048, 11.326], [-16.596, -11.067, 11.347], [-8.306, -2.77, 11.349], [-2.756, -2.769, 11.352], [-8.302, -8.29, 11.368], [-13.828, -8.302, 11.334], [-10.133, -1.838, 12.534], [-4.595, -1.833, 12.49], [-10.133, -7.361, 12.534], [-4.595, -7.368, 12.514], [-7.354, -0.951, 12.549], [-1.845, -0.933, 12.546], [-7.367, -6.468, 12.559], [-12.922, -6.454, 12.515], [-6.477, -3.707, 12.504], [-11.998, -3.704, 12.539], [-6.482, -9.239, 12.534], [-12.007, -9.225, 12.512], [-9.231, -4.603, 12.536], [-3.713, -4.591, 12.562], [-9.245, -10.118, 12.551], [-14.74, -10.148, 12.504], [-8.296, -2.78, 13.255], [-2.775, -2.756, 13.262], [-8.305, -8.292, 13.285], [-13.835, -8.297, 13.26], [-11.073, -5.526, 13.262], [-5.533, -5.545, 13.255], [-11.07, -11.052, 13.237], [-16.573, -11.076, 13.274], [-11.642, -7.738, 15.133], [-15.893, -9.072, 15.096], [-16.533, -13.874, 15.219], [-19.542, -10.842, 15.261], [-20.435, -15.537, 15.449], [-23.693, -12.369, 15.418], [-18.918, -6.075, 15.374], [-17.852, -16.24, 16.882], [-16.43, -6.544, 17.04], [-17.084, -11.38, 16.979], [-20.24, -8.288, 17.013], [-21.107, -12.901, 16.897], [-13.384, -9.714, 16.874], [-25.18, -14.558, 16.939], [-9.819, -5.786, 19.279], [-13.769, -7.366, 19.279], [-14.559, -12.106, 19.279], [-17.719, -8.946, 19.279], [-18.509, -13.686, 19.279], [-21.669, -10.526, 19.279], [-22.459, -15.266, 19.279], [-11.399, -7.892, 20.892], [-15.349, -9.472, 20.892], [-16.139, -14.212, 20.892], [-19.299, -11.052, 20.892], [-20.089, -15.792, 20.892], [-23.249, -12.632, 20.892], [-18.509, -6.312, 20.892], [-17.719, -16.319, 23.29], [-16.139, -6.839, 23.29], [-16.929, -11.579, 23.29], [-20.089, -8.419, 23.29], [-20.879, -13.159, 23.29], [-12.979, -9.999, 23.29], [-24.83, -14.739, 23.29], [-9.819, -5.786, 24.903], [-13.769, -7.366, 24.903], [-14.559, -12.106, 24.903], [-17.719, -8.946, 24.903], [-18.509, -13.686, 24.903], [-21.669, -10.526, 24.903], [-22.459, -15.266, 24.903]]}, "work_of_adhesion_is_capped": "The calculated work to part is larger than the metal's own work of cohesion, so the work of adhesion is the latter. The work to part is the interface's, and a margin of under about 0.1 J/m² doesn't settle which would break first.", "run_times": ["search of a film's placings with PET-MAD (138 atoms): 168 s on 16 vCPUs (AMD EPYC).", "r²SCAN+rVV10 relaxation of a slab, 5 runs (42 to 138 atoms): 41 to 759 s each on 16 vCPUs (AMD EPYC)."]}